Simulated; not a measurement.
{"formula": "YHf2F11", "space_group": "Ibam", "property": "Bader charges", "method": {"name": "r²SCAN, with Bader's analysis of the density", "program": "our DFT code", "known_error": "In our tests on over 100 crystals, our DFT code's and VASP's mean charges of an element differed by 0.01 e in the median, and by about 0.3 e at most, in perchlorates, where our DFT code's match a calculation with all the electrons."}, "notes": ["A Bader charge is not an oxidation state: in a salt it's usually smaller, and in an alloy it also counts how the atoms share the space.", "Our own script averages the atoms' charges, and gives any maximum of the density on a bond between two like atoms of a non-metal or metalloid to those atoms.", "The values leave out spin–orbit coupling.", "The remaining notes are on the crystal's structure and ground state.", "The gap of a halide in r²SCAN is typically 25 to 35% too narrow, by our tests."], "values": {"mean_charges_e": {"Y": 2.47, "Hf": 2.96, "F": -0.76}, "mean_basin_volumes_Å3": {"Y": 11.9, "Hf": 9.6, "F": 14.4}}, "structure": {"cell": {"a": 7.698, "b": 9.872, "c": 10.589}, "sites": [["Y", "4a", 0, 0, 0.25], ["Hf", "8j", 0.1365, 0.3186, 0], ["F", "4d", 0.5, 0, 0], ["F", "8j", 0.129, 0.7176, 0], ["F", "16k", 0.1011, 0.1814, 0.1399], ["F", "16k", 0.2297, 0.0751, 0.3675]], "relaxed_in": "r²SCAN", "starting_structure": "a calculated one from the Alexandria database"}, "ground_state": {"method": "r²SCAN", "program": "our DFT code", "energy_above_hull_meV_per_atom": 7, "magnetic_order": "none"}, "notes_on_the_results": {"notes": ["The basins leave out 6% of the cell, where the density is under 0.001 electrons per bohr³."]}, "run_times": {"this_property": ["Our DFT code, r²SCAN single point with Bader charges (28 atoms, 96 k-points): 15 s on 16 vCPUs (AMD EPYC)."]}}